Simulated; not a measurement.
{"formula": "RbLiMnBr4", "space_group": "P2_1/m", "property": "magnetic ordering temperature, exchange couplings and magnons", "method": {"name": "r²SCAN+U+rVV10 (U = 1.7 eV on Mn) fit to collinear orders' energies, with a classical Monte Carlo", "program": "The DFT code and UppASD 6.0.2", "known_error": "On oxides and fluorides with a U it was mostly too low, and came within a quarter of the measured ordering temperature for 7 of 9 in our first test but only 1 of 11 in a second, where it gave 0.1 to 2 times the measured one, and it was far too high for a ferromagnetic iodide."}, "notes": ["The couplings are from the energies of collinear orders, with the relaxed crystal held. 17 runs were made, in cells of up to 28 atoms. The k-meshes have 12 to 24 points.", "The magnons are from linear spin-wave theory without anisotropy.", "The Curie–Weiss temperature is much rougher than an ordering temperature, and can have the wrong sign where couplings compete.", "A coupling's neighbours are the number of such pairs that an atom of its first site has, on average.", "With the same couplings, quantum spins S would have mean-field and Curie–Weiss temperatures (S + 1)/S times as large as these classical ones.", "With a U the couplings and magnons may still be too strong. Classical spins order too low, which can hide that in the temperature.", "The remaining notes are on the crystal's structure and ground state.", "In our tests on five chlorides and bromides, the gap in r²SCAN with a U was up to 1.5 eV too narrow.", "r²SCAN+U+rVV10 can choose the wrong magnetic order, or give one to a crystal that really has none."], "structure": {"cell": {"a": 6.514, "b": 7.482, "c": 8.977, "beta": 103.58}, "sites": [["Rb", "2e", 0.2222, 0.25, 0.0717], ["Li", "2e", 0.3129, 0.25, 0.6639], ["Mn", "2e", 0.8102, 0.25, 0.6523], ["Br", "2e", 0.4837, 0.25, 0.4423], ["Br", "2e", 0.6433, 0.25, 0.8864], ["Br", "4f", 0.0763, 0.0004, 0.7199]], "relaxed_in": "r²SCAN+U+rVV10 (U = 1.7 eV on Mn)", "starting_structure": "a calculated one from the Alexandria database"}, "values": {"neel_temperature_K": 7.2, "mean_field_temperature_K": 11, "curie_weiss_temperature_K": -13, "model_keeps_the_order": true, "magnon_bandwidth_meV": 1.2, "fastest_magnon_speed_km_per_s": 0.61, "mean_spins_with_what_they_induce_μB": {"Mn": 5.0}, "chief_couplings": [{"pair": "Mn–Mn", "distance_Å": 5.55, "neighbours": 2, "spins": "opposed", "J_meV": -0.8}, {"pair": "Mn–Mn", "distance_Å": 5.71, "neighbours": 2, "spins": "opposed", "J_meV": -0.52}, {"pair": "Mn–Mn", "distance_Å": 6.51, "neighbours": 2, "spins": "parallel", "J_meV": -0.05}, {"pair": "Mn–Mn", "distance_Å": 7.2, "neighbours": 2, "spins": "opposed", "J_meV": -0.21}, {"pair": "Mn–Mn", "distance_Å": 7.48, "neighbours": 2, "spins": "parallel", "J_meV": -0.1}, {"pair": "Mn–Mn", "distance_Å": 9.01, "neighbours": 2, "spins": "opposed", "J_meV": -0.02}]}, "ground_state": {"method": "r²SCAN+U+rVV10", "program": "dft", "energy_above_hull_meV_per_atom": 65, "magnetic_order": "antiferromagnetic"}, "notes_on_the_results": {"notes": ["They are fitted to E = −Σ J e·e over pairs of unit vectors, so a positive J favours parallel spins. There are 7 couplings, out to 9.0 Å, which take in those of longer bonds. Of the couplings, 1 is too small to tell from none, and taken as none. The fit misses the energies by 0.00 meV per spin, where those energies span 3.1 meV per spin.", "All of one atom's couplings add up to: Mn +2.82 meV. In such a sum each counts as positive where it favours this order. In the model, parallel spins lie 3.1 meV per spin above this order, with the structure held.", "In the model this order is stable against every small turn, so no spiral, canting or other order lies lower."]}, "run_times": {"this_property": ["r²SCAN+U+rVV10 single point, 2 runs (14 atoms, 24 k-points, spin-polarised): 27 to 38 s each on 4 vCPUs (Intel Xeon).", "r²SCAN+U+rVV10 single point, 15 runs (28 atoms, 12 k-points, spin-polarised): 10 to 17 s each on 16 vCPUs (Intel Xeon), summing to 3.3 min.", "UppASD, classical Heisenberg Monte Carlo temperature scan with the model's ground state and spin waves (2 spins and 12 couplings per cell, supercells of some thousands of spins): 18 s on 16 vCPUs (AMD EPYC).", "Together these used 61 vCPU-minutes."]}}